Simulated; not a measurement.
{"step": "Ni(tmeda)* → Ni(CH3N(CH3)CH2CHN(CH3)CH3)* + H*", "abbreviations": {"tmeda": "tetramethylethylenediamine, C6H16N2"}, "face": "NiAl(110)", "about": "Part of a network of reactions for the thermal atomic layer deposition of NiAl on itself. The slab was cut from the crystal at rev-vdW-DF2's lattice (a = 2.881 Å), and is 6.2 Å thick, with its lowest 50% of atoms held and Al and Ni outermost. In rev-vdW-DF2 it had the lowest surface energy of 8 endings of 5 low-index faces that aren't polar, each in its smallest cell, at chemical potentials midway between those of the film's equilibria with its two neighbouring solids. In rev-vdW-DF2's tests of this slab with Cl, CO and an adatom, a finer k-mesh than the energies' moved an energy of adsorption by up to 0.02 eV (1.2%), a wider cell (where the site was the same) by 0.01 eV (1.1%), and more held layers by 0.04 eV (2.9%), where the percentages are of those energies' mean size.", "method": "Plane-wave PAW DFT in our DFT code. rev-vdW-DF2 made the structures and vibrations, from starts that learned potentials proposed, and r²SCAN+rVV10, optB88-vdW and RPBE are single points on those structures. optB88-vdW is close kin to rev-vdW-DF2, so their agreement shows little, and RPBE has no dispersion, so it binds large fragments too weakly. A star marks what is adsorbed. Each fragment is alone in its cell on a clean face, where a film that grows is crowded and rough. Energies are electronic, with no zero-point energy unless they say so. The slab is Al32Ni32, with its lowest 32 atoms held, in a cell of 0.94 nm² by 25 Å, with a dipole correction. Its k-mesh is 2×2 shifted for structures and 3×3 for energies, which are extrapolated from a Gaussian smearing of 0.2 eV. Each energy had a search for lower electronic states. rev-vdW-DF2's also tested for a magnet, and the other methods have spin only where it found one. Wavenumbers are with the slab held still, so by the reduced mass the stretch of a bond to one of its atoms is too low, by up to about half where that atom is much the lighter. Reactants and products are each at their lowest found, and apart, from runs that aren't among those timed here. Atoms count as bonded within 1.22 times the sum of their covalent radii plus 0.1 Å, and hollows of different stacking aren't told apart.", "search": "The learned potential PET-MAD began 18 scans and 40 guesses with the bonds half made, and refined the lowest, which it also tried at 24 other places. Another learned potential climbed from 32 copies of the lowest tops. DFT tried 4 of the lowest paths, and a lower one may exist. Moves between sites and conformers are taken to be faster than the step. One calculator jumped between all these structures, which is the likely cause of any warning on its trajectory's energy.", "known_errors": ["Against 15 barriers of small molecules on Ru, Rh, Ir and NiAl, derived from measurements (three are those of functionals that match molecular beams, one of them RPBE), the mean absolute error was 0.41 eV (46% of the mean size) in rev-vdW-DF2, 0.50 (55%) in r²SCAN+rVV10, 0.35 (39%) in optB88-vdW and 0.16 (18%) in RPBE. On average rev-vdW-DF2 put the 7 from the gas 0.56 eV (77%) too low, the 5 splittings on the surface 0.29 eV (31%) too low and the 3 recombinations 0.28 eV (22%) too high. In rev-vdW-DF2, 29 differences between them of over 0.2 eV (0.87 on average) were 58% off, and 86% had the right sign. So rev-vdW-DF2 missed our pass mark (0.2 eV and 25%, with differences under 50% off and 85% right in sign). RPBE met it. Trends between faces are barely tested. No measured case had a halogen, a precursor or a large ligand, or was on Mo or a silicide.", "In all 26 whole reactions that were checked against tabulated enthalpies (of metal halides, carbonyls and RuO₄), all four methods put the way from the gaseous precursor to the film too far uphill, by a mean 1.6 to 1.9 eV a molecule (47% to 57% of the mean size). Their spread doesn't show this error, and how it's shared among the steps is unknown.", "A random 162 steps were searched again on PET-MAD alone, about three times as hard and from another seed. In rev-vdW-DF2 its top was over 0.1 eV lower (about 14% of a typical barrier) in 24, and that much higher in 11. Only 10 of the lower ones were converged saddles that lead to the products, and those were at most 0.5 eV lower.", "As a test of the program alone, VASP made r²SCAN+rVV10 single points on the same structures for 1099 steps of smaller fragments without spin. Its barriers differed from our DFT code's by a mean 0.004 eV (0.6% of their mean size), and by at most 0.03."], "outcome": "The top is a saddle that was converged on DFT's forces, with a negative curvature along its mode. DFT relaxations from its two sides gave the structures before and after it. Those could stop at 0.05 eV/Å, so either may be a shelf and no true minimum.", "top_above_the_reactants_eV": {"rev-vdW-DF2": 1.14, "r²SCAN+rVV10": 1.19, "optB88-vdW": 1.22, "RPBE": 1.05, "range": "0.17 eV, 15% of their mean size (0.08 eV without RPBE)"}, "reaction_energy_eV": {"rev-vdW-DF2": 0.34, "r²SCAN+rVV10": 0.28, "optB88-vdW": 0.41, "RPBE": 0.57, "range": "0.29 eV, 72% of their mean size (0.13 eV without RPBE)", "signs": "agree"}, "rates": {"about": "By transition-state theory, at kT/h over the highest in free energy of the top and the two sides, with no tunnelling, diffusion or count of equivalent paths. Where two fragments meet, a constant is per site, and is to be multiplied by both coverages. The adsorbate's atoms vibrate harmonically on a rigid slab, with imaginary modes and those under 50 cm⁻¹ raised to that, which understates the entropy of what is loosely bound.", "°C": [200, 300, 400], "forward": {"rev-vdW-DF2_zero_point_change_to_the_top_eV": -0.18, "rev-vdW-DF2_prefactor_over_the_top_at_300_°C_per_s": "2.2e+13", "log10_rate_constant_per_s": {"rev-vdW-DF2": [3.0, 4.9, 6.2], "r²SCAN+rVV10": [2.6, 4.5, 5.9], "optB88-vdW": [2.2, 4.2, 5.7], "RPBE": [4.0, 5.7, 6.9], "range": [1.8, 1.5, 1.2], "range_without_RPBE": [0.8, 0.7, 0.5]}}, "backward": {"rev-vdW-DF2_zero_point_change_to_the_top_eV": -0.01, "rev-vdW-DF2_prefactor_over_the_top_at_300_°C_per_s": "4.8e+13", "log10_rate_constant_per_s": {"rev-vdW-DF2": [5.2, 6.7, 7.8], "r²SCAN+rVV10": [4.1, 5.8, 7.0], "optB88-vdW": [5.2, 6.7, 7.8], "RPBE": [8.6, 9.5, 10.2], "range": [4.5, 3.7, 3.2], "range_without_RPBE": [1.1, 0.9, 0.8]}}}, "in_rev-vdW-DF2": {"apart": {"Ni(tmeda)*": "Ni to 2 Al and 2 Ni", "Ni(CH3N(CH3)CH2CHN(CH3)CH3)*": "Ni to 2 Al and 2 Ni; N to 1 Al", "H*": "H to 1 Al and 2 Ni"}, "along_the_path": {"before": {"eV_against_the_top_on_the_structures_mesh": -1.09, "parting_C11–H13_Å": 1.1, "bonded": "Ni to 2 Al and 2 Ni"}, "top": {"eV_against_the_top_on_the_structures_mesh": 0.0, "parting_C11–H13_Å": 1.57, "bonded": "Ni to 2 Al and 2 Ni"}, "after": {"eV_against_the_top_on_the_structures_mesh": -0.58, "parting_C11–H13_Å": 2.59, "bonded": "Ni to 2 Al and 2 Ni; H to 1 Ni"}}, "at_the_top": {"bonds_to_the_slab_Å": {"Ni1–Ni(s)": [2.37, 2.37], "Ni1–Al(s)": [2.5, 2.55]}, "own_bonds_Å": {"Ni1–N6": 1.97, "C2–N6": 1.47, "N6–C7": 1.47, "Ni1–C11": 1.97, "N6–C11": 1.46, "Ni1–H13": 1.52, "C11–C14": 1.53, "C14–N17": 1.46, "N17–C18": 1.46, "N17–C22": 1.46}, "bader_charge_e": -0.26, "bader_charges_e": {"Ni1": -0.25, "C2": 0.32, "N6": -0.98, "C7": 0.3, "C11": 0.2, "C14": 0.35, "N17": -0.95, "C18": 0.32, "C22": 0.34}, "work_function_eV": {"clean": 4.89, "with_it": 3.2}, "d_band_centre_of_the_bonded_atoms_when_clean_eV": -1.53, "largest_move_of_a_slab_atom_Å": 0.23, "wavenumbers_cm-1": "876i 32 34 49 59 99 108 119 129 149 180 229 238 254 267 279 302 315 341 416 427 430 444 488 542 713 738 844 921 970 1004 1023 1032 1056 1079 1082 1096 1132 1142 1163 1175 1251 1258 1294 1329 1339 1384 1385 1407 1415 1424 1425 1428 1432 1438 1444 1445 1451 1459 1870 2794 2808 2853 2882 2888 2942 2952 2963 2982 2987 2995 2997 3009 3029 3049", "structure_Å": "Ni1 0.00 0.00 1.59; C2 -2.21 -0.42 3.55; H3 -2.51 0.56 3.17; H4 -2.40 -0.48 4.64; H5 -2.83 -1.18 3.04; N6 -0.80 -0.68 3.26; C7 -0.39 -2.04 3.64; H8 -1.03 -2.75 3.11; H9 0.65 -2.20 3.35; H10 -0.51 -2.19 4.73; C11 0.11 0.43 3.51; H12 -0.46 1.32 3.81; H13 0.81 1.09 2.26; C14 1.29 0.19 4.45; H15 0.92 -0.39 5.31; H16 1.60 1.17 4.86; N17 2.42 -0.52 3.86; C18 3.43 0.41 3.37; H19 4.19 -0.13 2.78; H20 3.95 0.95 4.21; H21 2.97 1.17 2.72; C22 3.02 -1.51 4.73; H23 3.80 -2.06 4.18; H24 2.27 -2.23 5.07; H25 3.50 -1.06 5.64; Al(s) -1.55 1.15 0.01; Al(s) 1.68 -1.14 0.05; Ni(s) 1.03 1.34 -0.08; Ni(s) -0.87 -1.32 -0.17"}}, "run_times": ["a search for a fragment's poses with the learned potential PET-MAD (89 atoms): 1,245 s on 16 vCPUs (Intel Xeon).", "a search for a step's saddles with the learned potential PET-MAD (89 atoms): 1,860 s on 16 vCPUs (Intel Xeon).", "rev-vdW-DF2 search for a saddle and its ends in our DFT code, with the learned potential PET-MAD choosing the steps, 2 runs (89 atoms): 494 to 1,544 s each on 16 vCPUs (AMD EPYC).", "rev-vdW-DF2 relaxation of a slab in our DFT code (64 atoms): 23 s on 16 vCPUs (AMD EPYC).", "rev-vdW-DF2 single point on a slab in our DFT code, with a search for lower electronic states, 3 runs (64 to 89 atoms): 12 to 251 s each on 16 vCPUs (AMD EPYC, Intel Xeon).", "r²SCAN+rVV10 single point on a slab in our DFT code, with a search for lower electronic states, 2 runs (64 to 89 atoms): 68 to 102 s each on 16 vCPUs (AMD EPYC).", "optB88-vdW single point on a slab in our DFT code, with a search for lower electronic states, 2 runs (64 to 89 atoms): 25 to 50 s each on 16 vCPUs (AMD EPYC, Intel Xeon).", "RPBE single point on a slab in our DFT code, with a search for lower electronic states, 2 runs (64 to 89 atoms): 17 to 36 s each on 16 vCPUs (AMD EPYC, Intel Xeon).", "searches for saddles and their ends with a learned potential, and not DFT (89 atoms): 15 s on one shared H100.", "rev-vdW-DF2 force constants of an adsorbate by finite differences in our DFT code, 5 runs (89 atoms): 300 to 614 s each on 16 vCPUs (AMD EPYC, Intel Xeon)."]}